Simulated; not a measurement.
{"formula": "BaAgSeBr", "space_group": "R-3m", "property": "relaxed structure and formation energy", "method": {"name": "r²SCAN+rVV10", "program": "dft", "known_error": "On layered crystals in our tests, it missed measured formation enthalpies by 0.08 eV per atom and volumes by 1.9% on average. Its competing phases and elements may have used any of our builds. Put on one zero, their energies agreed within 0.13 meV per atom in nine of ten, but about one magnetic run in fifty ended in another state."}, "notes": ["The hull is built from a list of measured and predicted phases of these elements, in the same method. Most of those were relaxed by a learned potential and then loosely by DFT, which in a few left the potential's cell as it was.", "In our tests the cohesive energies of 22 transition metals missed by 0.4 eV per atom on average, and a compound carries its elements' errors in proportion.", "Our list of phases has no other structure of this formula, so none was compared.", "r²SCAN+rVV10 puts Cu's and Ag's filled d levels too high, so such a compound's gap is typically 0.6 to 1.1 eV too narrow, and can close."], "structure": {"cell": {"a": 4.633, "c": 40.244}, "sites": [["Ag", "6c", 0, 0, 0.1902], ["Ba", "6c", 0, 0, 0.4096], ["Se", "6c", 0, 0, 0.1225], ["Br", "6c", 0, 0, 0.2991]], "relaxed_in": "r²SCAN+rVV10", "before_relaxation": {"source": "a calculated one from the Alexandria database", "space_group": "R-3m", "cell": {"a": 4.693, "c": 42.847}, "sites": [["Ag", "6c", 0, 0, 0.1894], ["Ba", "6c", 0, 0, 0.4137], ["Se", "6c", 0, 0, 0.1248], ["Br", "6c", 0, 0, 0.2931]]}}, "values": {"formation_energy_eV_per_atom": -1.529, "energy_above_hull_meV_per_atom": 84, "cohesive_energy_eV_per_atom": 3.92, "band_gap_eV": 1.9, "gap_is_direct": true, "least_direct_gap_eV": 1.9, "density_g_per_cm3": 5.38, "volume_Å3_per_atom": 31.17, "magnetic_order": "none", "dimensions_of_bonding": 2, "is_polar": false, "nearest_neighbours_Å": {"Ag–Se": 2.73, "Ba–Br": 3.16}, "neighbours": {"Ag": "4 Se (1 at 2.73 and 3 at 2.80 Å) and 3 Ag at 3.28 Å [AgSe₄ tetrahedron]", "Ba": "3 Br at 3.16 Å and 3 Se at 3.26 Å [BaBr₃Se₃ octahedron, angles 88 to 94°]", "Se": "4 Ag (1 at 2.73 and 3 at 2.80 Å) and 3 Ba at 3.26 Å", "Br": "3 Ba at 3.16 Å"}, "shortest_distances_of_other_pairs_Å": {"Ag–Ba": 3.79}, "lowest_mixture_of_other_formulas": [{"formula": "BaAg2Se2", "space_group": "Pnma", "share_of_atoms": 0.625, "formation_energy_eV_per_atom": -1.047, "structure_is_by_analogy": true}, {"formula": "BaBr2", "space_group": "Pnma", "share_of_atoms": 0.375, "formation_energy_eV_per_atom": -2.556, "structure_is_from": "the Materials Project"}], "energy_above_that_mixture_meV_per_atom": 84}, "notes_on_the_results": {"notes": ["DFT reaches this structure both by itself and after a learned potential has taken the relaxation's first steps. No distortion of lower symmetry was looked for, except any that an order of spins or orbitals brings, so the crystal may be unstable against one.", "Through its 4 Se, Ag shares edges with 3 Ag and 3 Ba, and corners with 6 Ag (Ag–Se–Ag 112°) and 6 Ba. Through its 3 Se and 3 Br, Ba shares edges with 3 Ag and 6 Ba, and corners with 6 Ag.", "The strongest bonds, judged by their lengths, form layers, and the shortest contact between those is Br–Br at 3.84 Å.", "The formation energy is relative to fcc Ag, bcc Ba, trigonal Se and solid Br₂.", "No moments survive from a start with parallel spins.", "The band gap is direct, at Γ."]}, "run_times": {"relaxation_and_ground_state": ["The learned potential PET-MAD, first guess at the structure, which DFT may not use (8 atoms): 14 s on 4 vCPUs (AMD EPYC).", "r²SCAN+rVV10 single point, 2 runs (8 atoms, 49 k-points, spin-polarised): 12 s each on 4 vCPUs (Intel Xeon).", "r²SCAN+rVV10 relaxation, 3 runs (8 atoms): from 11 s (49 k-points, 2 steps) to 21 s (49 k-points, 7 steps) on 4 vCPUs (Intel Xeon), summing to 48 s.", "r²SCAN+rVV10 relaxation (8 atoms, 169 k-points, 2 steps): 6 s on 16 vCPUs (Intel Xeon).", "r²SCAN+rVV10 single point with band energies, 2 runs (8 atoms, 49 k-points): 8 s (bands at 3 k-points) and 19 s (bands at 45 k-points) on 4 vCPUs (Intel Xeon).", "Together these used 9.1 vCPU-minutes."]}}